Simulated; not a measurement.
{"formula": "MgScTa2N4", "space_group": "P2/m", "property": "relaxed structure and formation energy", "method": {"name": "r²SCAN", "program": "dft", "known_error": "On compounds other than oxides and halides in our tests, it missed measured formation enthalpies by 0.06 eV per atom and volumes by 1.6% on average. Its competing phases and elements may have used any of our builds. Put on one zero, their energies agreed within 0.13 meV per atom in nine of ten, but about one magnetic run in fifty ended in another state."}, "notes": ["A learned potential took the relaxation's first steps, and DFT finished it. No distortion of lower symmetry was looked for, except any that an order of spins or orbitals brings, so the crystal may be unstable against one.", "The values with spin–orbit coupling rest on a further run, with no atom moved. All the others leave it out.", "The hull is built from a list of measured and predicted phases of these elements, in the same method. Most of those were relaxed by a learned potential and then loosely by DFT, which in a few left the potential's cell as it was.", "In our tests the cohesive energies of 22 transition metals missed by 0.4 eV per atom on average, and a compound carries its elements' errors in proportion.", "The states at the Fermi level are averaged over about 0.1 eV.", "A label such as Ta1 counts that element's sites, in the structure's order.", "The formation energy is relative to hcp Mg, hcp Sc (ferromagnetic in r²SCAN, unlike the real metal; the moments lower that metal by about 40 meV per Sc atom), bcc Ta and N₂ molecules.", "Our list of phases has no other structure of this formula, so none was compared."], "values": {"formation_energy_eV_per_atom": -1.497, "energy_above_hull_meV_per_atom": 119, "cohesive_energy_eV_per_atom": 6.6, "band_gap_eV": 0.0, "states_at_fermi_level_per_eV_per_atom": 0.31, "unenhanced_sommerfeld_coefficient_mJ_per_K2_per_mol_of_atoms": 0.74, "density_g_per_cm3": 9.55, "volume_Å3_per_atom": 10.58, "magnetic_order": "none", "formation_energy_with_spin_orbit_eV_per_atom": -1.492, "band_gap_with_spin_orbit_eV": 0.0, "states_at_fermi_level_with_spin_orbit_per_eV_per_atom": 0.33, "dimensions_of_bonding": 3, "is_polar": false, "nearest_neighbours_Å": {"Ta–N": 2.17, "Mg–N": 2.19, "Sc–N": 2.22}, "neighbours": {"Mg": "6 N (2 at 2.19 and 4 at 2.21 Å) [MgN₆ octahedron]", "Sc": "6 N at 2.22 Å, 4 Mg at 3.07 Å, 2 Sc at 3.08 Å and 6 Ta at 3.14 Å [ScN₆ octahedron]", "Ta1": "6 N at 2.17 Å, 6 Ta (4 at 3.07 and 2 at 3.08 Å), 2 Sc at 3.14 Å and 4 Mg at 3.14 Å [TaN₆ octahedron]", "Ta2": "6 N (4 at 2.19 and 2 at 2.20 Å), 6 Ta (4 at 3.07 and 2 at 3.08 Å), 2 Mg at 3.14 Å and 4 Sc at 3.14 Å [TaN₆ octahedron]", "N1": "3 Ta (2 at 2.17 and 1 at 2.20 Å), 1 Mg at 2.19 Å and 2 Sc at 2.22 Å", "N2": "3 Ta (1 at 2.17 and 2 at 2.19 Å), 2 Mg at 2.21 Å and 1 Sc at 2.22 Å"}, "shortest_distances_of_other_pairs_Å": {"Mg–Mg": 3.08}, "lowest_mixture_of_other_formulas": [{"formula": "ScTaN2", "space_group": "P6_3/mmc", "share_of_atoms": 0.5, "formation_energy_eV_per_atom": -1.867, "structure_is_from": "the Materials Project"}, {"formula": "Mg2TaN3", "space_group": "C2/m", "share_of_atoms": 0.25, "formation_energy_eV_per_atom": -1.323, "structure_is_by_analogy": true}, {"formula": "MgTa2N3", "space_group": "P6_3/mcm", "share_of_atoms": 0.25, "formation_energy_eV_per_atom": -1.404, "structure_is_from": "the Materials Project"}], "energy_above_that_mixture_meV_per_atom": 119}, "structure": {"cell": {"a": 5.322, "b": 3.076, "c": 5.468, "beta": 108.92}, "sites": [["Mg", "1a", 0, 0, 0], ["Sc", "1e", 0.5, 0.5, 0], ["Ta", "1f", 0, 0.5, 0.5], ["Ta", "1g", 0.5, 0, 0.5], ["N", "2m", 0.244, 0, 0.7457], ["N", "2n", 0.2489, 0.5, 0.2555]], "relaxed_in": "r²SCAN", "before_relaxation": {"source": "a calculated one from the Alexandria database", "space_group": "P2/m", "cell": {"a": 5.352, "b": 3.093, "c": 5.503, "beta": 108.94}, "sites": [["Mg", "1a", 0, 0, 0], ["Sc", "1e", 0.5, 0.5, 0], ["Ta", "1f", 0, 0.5, 0.5], ["Ta", "1g", 0.5, 0, 0.5], ["N", "2m", 0.2438, 0, 0.746], ["N", "2n", 0.2489, 0.5, 0.2556]]}}, "notes_on_the_results": {"notes": ["Through its 6 N, Mg shares edges with 2 Mg, 4 Sc and 6 Ta, and corners with 6 Ta. Through its 6 N, Sc shares edges with 4 Mg, 2 Sc and 6 Ta, and corners with 6 Ta. Through its 6 N, Ta1 shares edges with 4 Mg, 2 Sc and 6 Ta, and corners with 6 Sc. Through its 6 N, Ta2 shares edges with 2 Mg, 4 Sc and 6 Ta, and corners with 6 Mg.", "No lower state came from starting with parallel or opposed spins."]}, "run_times": {"relaxation_and_ground_state": ["The learned potential PET-MAD, first guess at the structure, which DFT may not use (8 atoms): 10 s on 4 vCPUs (AMD EPYC).", "r²SCAN single point, 8 runs (8 atoms): from 7 s (384 k-points, light settings) to 12 s (384 k-points, spin-polarised, light settings) on 4 vCPUs (AMD EPYC), summing to 68 s.", "r²SCAN single point, 6 runs: from 5 s (8 atoms, 1,008 k-points) to 11 s (16 atoms, 192 k-points, spin-polarised, light settings) on 16 vCPUs (AMD EPYC), summing to 50 s.", "r²SCAN relaxation, 2 runs (8 atoms): 8 s (420 k-points, 5 steps) and 13 s (1,008 k-points, 4 steps) on 16 vCPUs (AMD EPYC).", "r²SCAN single point with band energies (8 atoms, 490 k-points, bands at 702 k-points): 8 s on 16 vCPUs (AMD EPYC).", "r²SCAN single point with density of states (8 atoms, 250 k-points, 2,000-point k-mesh for the density of states): 7 s on 16 vCPUs (AMD EPYC).", "r²SCAN+SOC single point with density of states (8 atoms, 250 k-points, 2,000-point k-mesh for the density of states): 21 s on 16 vCPUs (AMD EPYC).", "Together these used 34 vCPU-minutes."]}}